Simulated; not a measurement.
{"reaction": "SnH3(OMe) → SnH2(OMe) + H", "what": "Loss of H from trihydrido(methoxo)tin as a radical, in the gas", "ligands": {"OMe": "methoxo"}, "about": "Each species is calculated as one uncharged molecule in vacuum, in its lowest form found, whatever its form in a real solid, liquid or vapour. Molecules are chosen to fill series, and some have never been made.", "series": ["Loss of H from MH3(OMe) as a radical, in the gas", "Loss of X from Sn(OMe)X3 as a radical, in the gas", "Loss of H from SnH3Z as a radical, in the gas"], "method": {"program": "The DFT code, in Gaussian basis sets, with all electrons and scalar relativity (X2C).", "structures": "Shapes, conformers and spins were searched with the learned potential OrbMol-v2. The lowest few of each spin were then relaxed in PBE0-D3(BJ), which also gave the harmonic vibrations. That used x2c-TZVPPall on C and H, and the energies' basis on other atoms.", "energies": "Single points on those structures, each with a search for lower electronic states, in x2c-TZVPPall (quadruple zeta from K on) with added diffuse functions, and with no counterpoise correction. Open shells are unrestricted, and so is a singlet where that lowers it. Each species has the spin that is lowest in ωB97M-V, which is the main method. ωB97M(2) is a double hybrid.", "CCSD(T)": "On restricted Hartree–Fock orbitals, in x2c-TZVPPall, plus MP2's change on going to x2c-QZVPPall with added diffuse functions. Hf to Hg instead have cc-pwCVTZ-PP and cc-pwCVQZ-PP, with core potentials. The valence is correlated, with any shells just under it, and the rest is frozen. It isn't extrapolated to a complete basis.", "thermal_terms": "An ideal gas at 1 bar, of rigid rotors with PBE0-D3(BJ)'s unscaled harmonic vibrations. The entropy of modes under about 100 cm⁻¹ is damped by Grimme's formula. Only one conformer counts, so entropies and free energies of floppy molecules are rough. All the methods share these terms, and the spin–orbit shift.", "charges_and_bond_orders": "Intrinsic charges and spin populations come from the DFT code's own form of intrinsic atomic orbitals, and bond orders are Wiberg–Mayer indices in similar orbitals.", "spin_orbit_coupling": "Its shift is that of self-consistent two-component PBE0, in a triple-zeta basis with spin–orbit core potentials on heavy atoms. A light degenerate radical has its first-order lowering instead, and a free F, Cl or Br atom has its hydride's shift plus that lowering (an atom's from the DFT code's built-in PBE atom)."}, "check_against_measurements": "On 36 measured main-group bond enthalpies (nearly all to H, halogens or alkyls, and none of them to Ga or In), ωB97M-V is off by a mean of 10 kJ/mol (3.1%), and passes the marks that were set beforehand. Its changes between like molecules are 18% off, and 40 of the 40 clear ones have the right sign. The other methods' mean errors are PBE0-D3(BJ) 4.7% on 39, r²SCAN-D4 5.4% on 39, ωB97M(2) 3.3%, CCSD(T) 3.3% on 38. Cases that the two ωB97M functionals were probably fitted to don't count for those.", "check_of_the_search": "Of 139 random reactions that were searched again, with 2.5 times the effort and other random starts, 0 of 263 species and 2 of 32 saddles came out over 4 kJ/mol lower. The largest fall in a barrier was 41 kJ/mol (13%). The reaction enthalpies moved by a mean of 0.1 kJ/mol (0.04%). That leaves out 1 whose repeat hadn't ended.", "products_less_reactants": {"enthalpy_at_298_K_kJ_per_mol": {"ωB97M-V": 309.2, "PBE0-D3(BJ)": 296.7, "r²SCAN-D4": 294.9, "ωB97M(2)": 311.9, "CCSD(T)": 313.5}, "agreement": "The 5 values agree on its sign. They span 19 kJ/mol, or 6% of ωB97M-V's.", "its_parts_kJ_per_mol": {"ωB97M-V electronic energy": 325.1, "spin–orbit shift": -0.2, "PBE0-D3(BJ) zero-point energy": -21.1, "heating to 298 K": 5.4}, "PBE0-D3(BJ)_entropy_at_298_K_J_per_mol_K": 121, "ωB97M-V_Gibbs_energy_at_1_bar_kJ_per_mol": {"298 K": 273, "500 K": 248, "700 K": 222}, "D3(BJ)_dispersion's_part_of_PBE0's_value_kJ_per_mol": 1.2}, "the_broken_bond_in_PBE0-D3(BJ)": {"ligand": "H", "distances_Å": {"Sn–H": 1.711}, "bond_order": 0.92, "relaxed_force_constant_N_per_m": 218, "ligand's_intrinsic_charge_e": -0.16, "ligand's_Bader_charge_e": -0.35, "electronic_energy_to_part_the_unrelaxed_fragments_kJ_per_mol": 315, "their_relaxation_afterwards_kJ_per_mol": {"the rest": -3, "the ligand": 0}}, "ceilings_on_the_rate": {"method": "A rough ceiling, as no path was searched: the equilibrium constant, times the rate at which the two products would rejoin if every collision of hard spheres 5 Å across did so, and at most kT/h. A barrier to rejoining, a change of spin or the need to line up makes the real rate lower, perhaps by powers of ten. It's the forward rate alone, in the high-pressure limit, so a small molecule at a reactor's pressure can be far slower, and a surface far faster. The rates aren't checked against measurements, and an error of 10 kJ/mol changes one 8-fold at 300 °C. The methods share their entropies, whose error can be tenfold too, and isn't in the spread.", "200 °C": {"log10_of_the_rate_per_s": {"ωB97M-V": -17.1, "PBE0-D3(BJ)": -15.8, "r²SCAN-D4": -15.6, "ωB97M(2)": -17.4, "CCSD(T)": -17.6}, "spread_across_methods_in_powers_of_ten": 2.1, "in_ωB97M-V": {"set_by": "the products' parting", "ΔH_kJ_per_mol": 311, "log10_of_the_prefactor_of_exp(−ΔH/RT)_per_s": 17.2}}, "300 °C": {"log10_of_the_rate_per_s": {"ωB97M-V": -11.2, "PBE0-D3(BJ)": -10.0, "r²SCAN-D4": -9.9, "ωB97M(2)": -11.4, "CCSD(T)": -11.6}, "spread_across_methods_in_powers_of_ten": 1.7, "in_ωB97M-V": {"set_by": "the products' parting", "ΔH_kJ_per_mol": 312, "log10_of_the_prefactor_of_exp(−ΔH/RT)_per_s": 17.3}}, "400 °C": {"log10_of_the_rate_per_s": {"ωB97M-V": -7.0, "PBE0-D3(BJ)": -6.0, "r²SCAN-D4": -5.9, "ωB97M(2)": -7.2, "CCSD(T)": -7.3}, "spread_across_methods_in_powers_of_ten": 1.4, "in_ωB97M-V": {"set_by": "the products' parting", "ΔH_kJ_per_mol": 313, "log10_of_the_prefactor_of_exp(−ΔH/RT)_per_s": 17.3}}}, "species": [{"species": "SnH3(OMe)", "name": "trihydrido(methoxo)tin", "formula": "CH6OSn", "spin": "singlet", "starts_relaxed": {"by the learned potential": 16, "by DFT, until clearly higher": 1}, "in_PBE0-D3(BJ)": {"bonds_to_the_centre": [{"ligand": "H", "count": 2, "distances_Å": {"Sn–H": 1.711}, "bond_order": 0.92, "relaxed_force_constant_N_per_m": 218, "ligand's_intrinsic_charge_e": -0.16}, {"ligand": "H", "count": 1, "distances_Å": {"Sn–H": 1.7}, "bond_order": 0.95, "relaxed_force_constant_N_per_m": 228, "ligand's_intrinsic_charge_e": -0.13}, {"ligand": "OMe", "count": 1, "distances_Å": {"Sn–O": 1.97}, "bond_order": 0.72, "relaxed_force_constant_N_per_m": 316, "ligand's_intrinsic_charge_e": -0.5}], "angles_degrees": {"H–Sn–H": [111, 113], "H–Sn–O": [104, 107]}, "centre's_charge_e": {"intrinsic": 0.95, "Bader": 1.67}, "dipole_moment_D": 1.41, "highest_filled_level_eV": -7.53, "orbital_gap_eV": 6.99, "zero_point_energy_kJ_per_mol": 161.1, "entropy_at_298_K_J_per_mol_K": 322, "strongest_harmonic_infrared_bands_[cm⁻¹,km/mol]": [[496, 90], [686, 158], [1121, 182], [1932, 260], [1978, 125]], "atoms_Å": "Sn 0.000 0.000 0.000; H 0.342 1.123 1.245; H -1.119 -1.195 0.457; H -0.416 0.801 -1.454; C 2.803 -0.313 -0.750; O 1.656 -1.011 -0.343; H 3.135 0.423 -0.004; H 2.659 0.215 -1.703; H 3.614 -1.033 -0.889"}}, {"species": "SnH2(OMe)", "name": "dihydrido(methoxo)tin", "formula": "CH5OSn", "spin": "doublet", "⟨S²⟩_in_ωB97M-V": 0.753, "starts_relaxed": {"by the learned potential": 24, "by DFT, until clearly higher": 3}, "in_PBE0-D3(BJ)": {"bonds_to_the_centre": [{"ligand": "H", "count": 1, "distances_Å": {"Sn–H": 1.736}, "bond_order": 0.92, "relaxed_force_constant_N_per_m": 190, "ligand's_intrinsic_charge_e": -0.15}, {"ligand": "H", "count": 1, "distances_Å": {"Sn–H": 1.725}, "bond_order": 0.94, "relaxed_force_constant_N_per_m": 199, "ligand's_intrinsic_charge_e": -0.13}, {"ligand": "OMe", "count": 1, "distances_Å": {"Sn–O": 1.976}, "bond_order": 0.82, "relaxed_force_constant_N_per_m": 302, "ligand's_intrinsic_charge_e": -0.46}], "angles_degrees": {"H–Sn–H": [112], "H–Sn–O": [102, 105]}, "centre's_charge_e": {"intrinsic": 0.73, "Bader": 1.28}, "centre's_intrinsic_spin_population": 0.74, "dipole_moment_D": 1.3, "highest_filled_level_eV": -6.13, "orbital_gap_eV": 2.93, "zero_point_energy_kJ_per_mol": 140.0, "entropy_at_298_K_J_per_mol_K": 329, "strongest_harmonic_infrared_bands_[cm⁻¹,km/mol]": [[551, 111], [664, 88], [1117, 183], [1792, 130], [1858, 227]], "atoms_Å": "Sn 0.000 0.000 0.000; H -0.075 1.735 0.001; H 1.622 -0.587 0.040; C -1.818 0.055 2.334; O -0.668 -0.530 1.782; H -1.808 -0.118 3.414; H -2.736 -0.390 1.933; H -1.864 1.140 2.169"}}, {"species": "H", "name": "hydrogen atom", "formula": "H", "smiles": "[H]", "spin": "doublet", "⟨S²⟩_in_ωB97M-V": 0.75}], "run_times": ["search over shapes, conformers and spins, with the learned potential OrbMol-v2, 2 runs (8 to 9 atoms): 22 to 26 s each on 4 vCPUs (AMD EPYC).", "PBE0-D3(BJ) relaxations and vibrations, in the DFT code, 3 runs (1 to 9 atoms): 4 to 189 s each on 4 vCPUs (AMD EPYC, Intel Xeon).", "single points in four functionals, with PBE0's charges and bond orders, in the DFT code, 3 runs (1 to 9 atoms): 7 to 63 s each on 4 vCPUs (AMD EPYC, Intel Xeon).", "PBE0 single points without and with spin–orbit coupling, in the DFT code, 3 runs (1 to 9 atoms): 3 to 27 s each on 4 vCPUs (AMD EPYC).", "CCSD(T) in a triple-zeta basis, and MP2 in a quadruple-zeta one, in the DFT code, 2 runs (8 to 9 atoms): 19 to 59 s each on 8 vCPUs (AMD EPYC, Intel Xeon).", "CCSD(T) in a triple-zeta basis, and MP2 in a quadruple-zeta one, in the DFT code (1 atoms): 2 s on 4 vCPUs (AMD EPYC).", "PBE0-D3(BJ) single points of the two unrelaxed fragments, in the DFT code (8 atoms): 9 s on 4 vCPUs (AMD EPYC)."]}